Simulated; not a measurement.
{"formula": "Zr3In", "space_group": "Pm-3n", "property": "relaxed structure and formation energy", "method": {"name": "r²SCAN", "program": "dft", "known_error": "On alloys and other crystals with few anions or none in our tests, it missed measured formation enthalpies by 0.05 eV per atom and volumes by 1.5% on average. Its competing phases and elements may have used any of our builds. Put on one zero, their energies agreed within 0.13 meV per atom in nine of ten, but about one magnetic run in fifty ended in another state."}, "notes": ["A learned potential took the relaxation's first steps, and DFT finished it. No distortion of lower symmetry was looked for, except any that an order of spins or orbitals brings, so the crystal may be unstable against one.", "The hull is built from a list of measured and predicted phases of these elements, in the same method. Most of those were relaxed by a learned potential and then loosely by DFT, which in a few left the potential's cell as it was.", "In our tests the cohesive energies of 22 transition metals missed by 0.4 eV per atom on average, and a compound carries its elements' errors in proportion.", "The states at the Fermi level are averaged over about 0.1 eV.", "The formation energy is relative to ω-Zr (lower in r²SCAN than its usual form) and tetragonal In."], "structure": {"cell": {"a": 5.644}, "sites": [["Zr", "6c", 0.25, 0, 0.5], ["In", "2a", 0, 0, 0]], "relaxed_in": "r²SCAN", "before_relaxation": {"source": "a calculated one from the Alexandria database", "space_group": "Pm-3n", "cell": {"a": 5.651}, "sites": [["Zr", "6c", 0.25, 0, 0.5], ["In", "2a", 0, 0, 0]]}}, "values": {"formation_energy_eV_per_atom": -0.283, "energy_above_hull_meV_per_atom": 15, "cohesive_energy_eV_per_atom": 5.15, "band_gap_eV": 0.0, "states_at_fermi_level_per_eV_per_atom": 1.06, "unenhanced_sommerfeld_coefficient_mJ_per_K2_per_mol_of_atoms": 2.51, "density_g_per_cm3": 7.18, "volume_Å3_per_atom": 22.48, "magnetic_order": "none", "dimensions_of_bonding": 3, "is_polar": false, "nearest_neighbours_Å": {"Zr–Zr": 2.82, "Zr–In": 3.16}, "neighbours": {"Zr": "10 Zr (2 at 2.82 and 8 at 3.46 Å) and 4 In at 3.16 Å", "In": "12 Zr at 3.16 Å [icosahedron]"}, "lowest_mixture_of_other_formulas": [{"formula": "Zr2In", "space_group": "P6_3/mmc", "share_of_atoms": 0.75, "formation_energy_eV_per_atom": -0.34, "structure_is_by_analogy": true}, {"formula": "Zr", "share_of_atoms": 0.25}], "energy_above_that_mixture_meV_per_atom": -28}, "measured": ["Measured on Zr3In (Pm-3m): volume 22.18 Å³/atom (diffraction)."], "notes_on_the_results": {"notes": ["The crystal lies 15 meV per atom above another structure of this formula, a measured one (COD 1539279) in space group Pm-3m. That structure has a formation energy of −0.298 eV per atom and 22.3 Å³ per atom, and is listed with 4 atoms in its primitive cell. On its own mesh of k-points, that structure's gap is zero in r²SCAN.", "No lower state came from starting with parallel or opposed spins. The first, coarse run had moments, which died in the relaxation."]}, "run_times": {"relaxation_and_ground_state": ["The learned potential PET-MAD, first guess at the structure, which DFT may not use (8 atoms): 12 s on 4 vCPUs (AMD EPYC).", "r²SCAN single point, 10 runs (8 atoms): from 10 s (256 k-points, light settings) to 59 s (256 k-points, spin-polarised, light settings) on 4 vCPUs (Intel Xeon), summing to 4.8 min.", "r²SCAN single point, 6 runs (16 atoms, 128 k-points, spin-polarised, light settings): 13 to 23 s each on 16 vCPUs (Intel Xeon), summing to 1.8 min.", "r²SCAN relaxation, 2 runs (8 atoms, 256 k-points, spin-polarised, 4 steps): 6 to 7 s each on 16 vCPUs (AMD EPYC).", "r²SCAN single point with band energies, 2 runs (8 atoms, 256 k-points, bands at 68 k-points): 25 to 35 s each on 4 vCPUs (Intel Xeon).", "Together these used 57 vCPU-minutes."]}}